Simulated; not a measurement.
{"material": "Si₀.₁₂₅Ge₀.₈₇₅/Ge on Si₀.₁₂₅Ge₀.₈₇₅(001)", "family": "junctions of silicon, germanium and tin", "design": {"substrate": "Si0.125Ge0.875", "face": "001", "first": "Si0.125Ge0.875", "second": "Ge"}, "junction": "Si₀.₁₂₅Ge₀.₈₇₅/Ge on Si₀.₁₂₅Ge₀.₈₇₅(001)", "substrate": "Si0.125Ge0.875", "face": "001", "method": "VASP. Each layer is strained to the substrate's lattice and relaxed in r²SCAN+rVV10. Its band edges are HSE06's, plus the shift that spin–orbit coupling gives the valence edge in r²SCAN. A superlattice of the two, relaxed in r²SCAN, lines them up. An alloy's conduction edge is the centre of its lowest unfolded valley. Its valence edge comes from the centre of its cell's three top levels, split again by the standard three-band formula, with its parents' calculated splitting under this strain and the cell's own strength of spin–orbit coupling.", "check_against_measurements": {"summary": "Against 19 measured junctions on (001), the barrier for holes missed by 0.10 eV on average, which passed narrowly. Most were measured by only one laboratory each, 17 have pure silicon as one side, and only three differ in tin, by up to 10%. The four barriers for electrons all join silicon to alloys with at most 35% germanium, so those in germanium-rich or tin alloys are unchecked, as are junctions of germanium with its tin alloys, the (110) face and the gaps.", "properties": {"barrier for holes": {"bar": "met", "least_change_taken_as_resolved": "0.2 eV"}, "barrier for electrons": {"bar": "missed, with only four measured junctions against the six needed, though those were 0.05 eV off on average", "least_change_taken_as_resolved": "0.2 eV"}}}, "limits": "The atoms are at rest and the interfaces abrupt. Each layer is taken as coherent and uniform, whether or not it could be grown so. This method's gaps are mostly too small, by up to about 0.3 eV in cubic III–V compounds, 0.5 in cubic II–VI ones and 0.9 in ZnO, so it can close a narrow gap that is really open. Against the centre of the top levels in cells of 256 atoms, in r²SCAN without spin–orbit coupling, an alloy's valence edge was mostly within 0.04 eV, but up to 0.12 too low in alloys of very unlike anions, whose highest, partly localised level lay up to 0.18 above it. The small cell also mixes the valleys, so the conduction edge can lie 0.3 eV above the cell's lowest level, and is then uncertain by about 0.1.", "definition": "A barrier is the step in energy that a carrier meets in passing from the first layer into the second, as the mean of the superlattice's two interfaces. For electrons it is the second layer's conduction edge less the first's, and for holes the first layer's valence edge less the second's.", "barriers_eV": {"HSE06": {"electrons": -0.023, "holes": -0.12}, "HSE06 with spin–orbit coupling": {"electrons": -0.023, "holes": -0.129}}, "alignment_as_calculated": "of type I, with both carriers in the second layer, though its smaller barrier is near enough to zero for the method's error to change the type", "first_layer": {"material": "Si0.125Ge0.875", "cell": "one special quasirandom structure of 32 atoms", "unstrained_a_by_Vegards_law_A": 5.623, "mean_strain_in_plane_percent": 0.0, "strain_along_growth_axis_percent": -0.08, "mean_tensile_stress_in_plane_GPa": 0.1, "mean_bond_lengths_A": {"Ge–Ge": 2.444, "Si–Ge": 2.406, "Si–Si": 2.369}, "band_gap_eV": {"HSE06": 0.946, "HSE06 with spin–orbit coupling": 0.859}, "HSE06_valleys_above_conduction_edge_eV": {"L": [0.02, 0.0, 0.01, 0.01], "Δ": [0.1, 0.1, 0.08], "X": [0.25, 0.21, 0.2], "Γ": [0.33]}, "splitting_of_top_two_valence_bands_from_its_parents_under_this_strain_eV": 0.0, "small_cells_own_highest_level_above_the_valence_edge_eV": 0.002, "structure_before_relaxing": {"cell_A": [[7.952, 0.0, 0.0], [0.0, 7.952, 0.0], [0.0, 0.0, 11.246]], "symbols": ["Si", "Si", "Ge", "Ge", "Ge", "Ge", "Ge", "Ge", "Ge", "Ge", "Ge", "Ge", "Ge", "Ge", "Ge", "Ge", "Ge", "Ge", "Ge", "Si", "Ge", "Ge", "Ge", "Si", "Ge", "Ge", "Ge", "Ge", "Ge", "Ge", "Ge", "Ge"], "positions_A": [[0.0, 0.0, 0.703], [1.988, 0.0, 2.109], [1.988, 1.988, 3.514], [0.0, 1.988, 4.92], [0.0, 0.0, 6.326], [1.988, 0.0, 7.732], [1.988, 1.988, 9.137], [0.0, 1.988, 10.543], [0.0, 3.976, 0.703], [1.988, 3.976, 2.109], [1.988, 5.964, 3.514], [0.0, 5.964, 4.92], [0.0, 3.976, 6.326], [1.988, 3.976, 7.732], [1.988, 5.964, 9.137], [0.0, 5.964, 10.543], [3.976, 0.0, 0.703], [5.964, 0.0, 2.109], [5.964, 1.988, 3.514], [3.976, 1.988, 4.92], [3.976, 0.0, 6.326], [5.964, 0.0, 7.732], [5.964, 1.988, 9.137], [3.976, 1.988, 10.543], [3.976, 3.976, 0.703], [5.964, 3.976, 2.109], [5.964, 5.964, 3.514], [3.976, 5.964, 4.92], [3.976, 3.976, 6.326], [5.964, 3.976, 7.732], [5.964, 5.964, 9.137], [3.976, 5.964, 10.543]]}, "structure_after_relaxing": {"cell_A": [[7.952, 0.0, 0.0], [0.0, 7.952, 0.0], [0.0, 0.0, 11.237]], "symbols": ["Si", "Si", "Ge", "Ge", "Ge", "Ge", "Ge", "Ge", "Ge", "Ge", "Ge", "Ge", "Ge", "Ge", "Ge", "Ge", "Ge", "Ge", "Ge", "Si", "Ge", "Ge", "Ge", "Si", "Ge", "Ge", "Ge", "Ge", "Ge", "Ge", "Ge", "Ge"], "positions_A": [[0.027, 0.005, 0.73], [1.97, 0.008, 2.085], [2.011, 1.955, 3.504], [0.004, 1.985, 4.909], [-0.0, 0.006, 6.327], [1.997, 0.009, 7.726], [2.013, 1.984, 9.16], [0.005, 1.957, 10.564], [0.0, 3.971, 0.709], [1.996, 3.967, 2.107], [1.988, 5.995, 3.475], [0.004, 5.968, 4.91], [0.004, 3.971, 6.322], [1.993, 3.967, 7.732], [1.989, 5.968, 9.13], [0.006, 5.995, 10.564], [3.949, 0.027, 0.703], [5.984, 0.009, 2.084], [5.94, 1.982, 3.528], [3.971, 1.98, 4.903], [3.976, 0.029, 6.297], [5.955, 0.009, 7.726], [5.941, 1.979, 9.166], [3.973, 1.982, 10.542], [3.975, 3.949, 0.679], [5.955, 3.968, 2.108], [5.963, 5.97, 3.5], [3.97, 5.974, 4.903], [3.971, 3.949, 6.291], [5.959, 3.967, 7.732], [5.965, 5.972, 9.136], [3.973, 5.969, 10.54]]}}, "second_layer": {"material": "Ge", "cell": "four atoms", "unstrained_a_by_Vegards_law_A": 5.65, "mean_strain_in_plane_percent": -0.48, "strain_along_growth_axis_percent": 0.45, "mean_tensile_stress_in_plane_GPa": -0.7, "mean_bond_lengths_A": {"Ge–Ge": 2.442}, "band_gap_eV": {"HSE06": 0.803, "HSE06 with spin–orbit coupling": 0.707}, "HSE06_valleys_above_conduction_edge_eV": {"L": [-0.0, -0.0, -0.0, -0.0], "Γ": [0.12], "Δ": [0.18, 0.18, 0.27], "X": [0.39, 0.39, 0.47]}, "r2SCAN_splitting_of_top_two_valence_bands_eV": 0.047, "structure_before_relaxing": {"cell_A": [[3.976, 0.0, 0.0], [0.0, 3.976, 0.0], [0.0, 0.0, 5.676]], "symbols": ["Ge", "Ge", "Ge", "Ge"], "positions_A": [[0.0, 0.0, 0.709], [1.988, 0.0, 2.128], [1.988, 1.988, 3.547], [0.0, 1.988, 4.966]]}, "structure_after_relaxing": {"cell_A": [[3.976, 0.0, 0.0], [0.0, 3.976, 0.0], [0.0, 0.0, 5.676]], "symbols": ["Ge", "Ge", "Ge", "Ge"], "positions_A": [[0.0, 0.0, 0.709], [1.988, 0.0, 2.128], [1.988, 1.988, 3.547], [0.0, 1.988, 4.966]]}}, "superlattice_before_relaxing": {"cell_A": [[7.952, 0.0, 0.0], [0.0, 7.952, 0.0], [0.0, 0.0, 33.882]], "symbols": ["Si", "Si", "Ge", "Ge", "Ge", "Ge", "Ge", "Ge", "Ge", "Ge", "Ge", "Ge", "Ge", "Ge", "Ge", "Ge", "Ge", "Ge", "Ge", "Si", "Ge", "Ge", "Ge", "Si", "Ge", "Ge", "Ge", "Ge", "Ge", "Ge", "Ge", "Ge", "Si", "Si", "Ge", "Ge", "Ge", "Ge", "Ge", "Ge", "Ge", "Ge", "Ge", "Si", "Ge", "Ge", "Ge", "Ge", "Ge", "Ge", "Ge", "Ge", "Ge", "Ge", "Ge", "Ge", "Ge", "Ge", "Ge", "Ge", "Ge", "Ge", "Ge", "Ge", "Ge", "Ge", "Ge", "Ge", "Ge", "Ge", "Ge", "Ge", "Ge", "Ge", "Ge", "Ge", "Ge", "Ge", "Ge", "Ge", "Ge", "Ge", "Ge", "Ge", "Ge", "Ge", "Ge", "Ge", "Ge", "Ge", "Ge", "Ge", "Ge", "Ge", "Ge", "Ge"], "positions_A": [[0.027, 0.005, 0.73], [1.97, 0.008, 2.085], [2.011, 1.955, 3.504], [0.004, 1.985, 4.909], [7.952, 0.006, 6.327], [1.997, 0.009, 7.726], [2.013, 1.984, 9.16], [0.005, 1.957, 10.564], [0.0, 3.971, 0.709], [1.996, 3.967, 2.107], [1.988, 5.995, 3.475], [0.004, 5.968, 4.91], [0.004, 3.971, 6.322], [1.993, 3.967, 7.732], [1.989, 5.968, 9.13], [0.006, 5.995, 10.564], [3.949, 0.027, 0.703], [5.984, 0.009, 2.084], [5.94, 1.982, 3.528], [3.971, 1.98, 4.903], [3.976, 0.029, 6.297], [5.955, 0.009, 7.726], [5.941, 1.979, 9.166], [3.973, 1.982, 10.542], [3.975, 3.949, 0.679], [5.955, 3.968, 2.108], [5.963, 5.97, 3.5], [3.97, 5.974, 4.903], [3.971, 3.949, 6.291], [5.959, 3.967, 7.732], [5.965, 5.972, 9.136], [3.973, 5.969, 10.54], [0.027, 0.005, 11.967], [1.97, 0.008, 13.322], [2.011, 1.955, 14.741], [0.004, 1.985, 16.146], [0.0, 3.971, 11.946], [1.996, 3.967, 13.344], [1.988, 5.995, 14.712], [0.004, 5.968, 16.148], [3.949, 0.027, 11.94], [5.984, 0.009, 13.321], [5.94, 1.982, 14.765], [3.971, 1.98, 16.14], [3.975, 3.949, 11.916], [5.955, 3.968, 13.345], [5.963, 5.97, 14.737], [3.97, 5.974, 16.14], [0.0, 0.0, 17.565], [1.988, 0.0, 18.984], [1.988, 1.988, 20.403], [0.0, 1.988, 21.822], [0.0, 0.0, 23.24], [1.988, 0.0, 24.659], [1.988, 1.988, 26.078], [0.0, 1.988, 27.497], [0.0, 0.0, 28.916], [1.988, 0.0, 30.335], [1.988, 1.988, 31.754], [0.0, 1.988, 33.173], [0.0, 3.976, 17.565], [1.988, 3.976, 18.984], [1.988, 5.964, 20.403], [0.0, 5.964, 21.822], [0.0, 3.976, 23.24], [1.988, 3.976, 24.659], [1.988, 5.964, 26.078], [0.0, 5.964, 27.497], [0.0, 3.976, 28.916], [1.988, 3.976, 30.335], [1.988, 5.964, 31.754], [0.0, 5.964, 33.173], [3.976, 0.0, 17.565], [5.964, 0.0, 18.984], [5.964, 1.988, 20.403], [3.976, 1.988, 21.822], [3.976, 0.0, 23.24], [5.964, 0.0, 24.659], [5.964, 1.988, 26.078], [3.976, 1.988, 27.497], [3.976, 0.0, 28.916], [5.964, 0.0, 30.335], [5.964, 1.988, 31.754], [3.976, 1.988, 33.173], [3.976, 3.976, 17.565], [5.964, 3.976, 18.984], [5.964, 5.964, 20.403], [3.976, 5.964, 21.822], [3.976, 3.976, 23.24], [5.964, 3.976, 24.659], [5.964, 5.964, 26.078], [3.976, 5.964, 27.497], [3.976, 3.976, 28.916], [5.964, 3.976, 30.335], [5.964, 5.964, 31.754], [3.976, 5.964, 33.173]]}, "superlattice_after_relaxing": {"cell_A": [[7.952, 0.0, 0.0], [0.0, 7.952, 0.0], [0.0, 0.0, 33.882]], "symbols": ["Si", "Si", "Ge", "Ge", "Ge", "Ge", "Ge", "Ge", "Ge", "Ge", "Ge", "Ge", "Ge", "Ge", "Ge", "Ge", "Ge", "Ge", "Ge", "Si", "Ge", "Ge", "Ge", "Si", "Ge", "Ge", "Ge", "Ge", "Ge", "Ge", "Ge", "Ge", "Si", "Si", "Ge", "Ge", "Ge", "Ge", "Ge", "Ge", "Ge", "Ge", "Ge", "Si", "Ge", "Ge", "Ge", "Ge", "Ge", "Ge", "Ge", "Ge", "Ge", "Ge", "Ge", "Ge", "Ge", "Ge", "Ge", "Ge", "Ge", "Ge", "Ge", "Ge", "Ge", "Ge", "Ge", "Ge", "Ge", "Ge", "Ge", "Ge", "Ge", "Ge", "Ge", "Ge", "Ge", "Ge", "Ge", "Ge", "Ge", "Ge", "Ge", "Ge", "Ge", "Ge", "Ge", "Ge", "Ge", "Ge", "Ge", "Ge", "Ge", "Ge", "Ge", "Ge"], "positions_A": [[0.028, 0.007, 0.719], [1.966, 0.005, 2.083], [2.013, 1.956, 3.498], [0.005, 1.985, 4.904], [7.953, 0.009, 6.33], [1.999, 0.011, 7.727], [2.014, 1.985, 9.163], [0.006, 1.958, 10.567], [0.001, 3.968, 0.695], [1.992, 3.971, 2.103], [1.981, 5.996, 3.477], [0.005, 5.969, 4.918], [0.005, 3.968, 6.323], [1.995, 3.966, 7.732], [1.99, 5.968, 9.13], [0.006, 5.995, 10.567], [3.948, -0.001, 0.71], [5.988, 0.006, 2.08], [5.94, 1.983, 3.521], [3.972, 1.98, 4.898], [3.976, 0.029, 6.294], [5.954, 0.011, 7.726], [5.94, 1.98, 9.169], [3.973, 1.983, 10.545], [3.975, 3.976, 0.684], [5.96, 3.971, 2.103], [5.971, 5.97, 3.5], [3.971, 5.974, 4.897], [3.972, 3.949, 6.288], [5.959, 3.966, 7.732], [5.965, 5.973, 9.136], [3.974, 5.969, 10.543], [0.027, 0.006, 11.97], [1.971, 0.01, 13.324], [2.01, 1.953, 14.75], [0.006, 1.982, 16.162], [0.0, 3.971, 11.953], [1.997, 3.966, 13.351], [1.989, 5.999, 14.714], [0.006, 5.97, 16.147], [3.95, 0.029, 11.943], [5.985, 0.011, 13.326], [5.941, 1.981, 14.776], [3.97, 1.976, 16.149], [3.976, 3.948, 11.921], [5.955, 3.966, 13.353], [5.961, 5.972, 14.741], [3.968, 5.979, 16.148], [-0.0, -0.002, 17.578], [1.993, 0.004, 18.986], [1.988, 1.99, 20.405], [-0.002, 1.99, 21.82], [-0.002, -0.003, 23.234], [1.987, -0.001, 24.657], [1.988, 1.989, 26.077], [-0.002, 1.989, 27.494], [-0.001, -0.001, 28.909], [1.985, -0.002, 30.328], [1.982, 1.982, 31.749], [0.006, 1.953, 33.188], [0.008, 3.979, 17.564], [1.996, 3.972, 18.978], [1.996, 5.962, 20.396], [-0.002, 5.962, 21.807], [-0.001, 3.978, 23.236], [1.987, 3.976, 24.656], [1.988, 5.962, 26.078], [-0.002, 5.962, 27.494], [-0.003, 3.976, 28.917], [1.979, 3.977, 30.34], [1.979, 5.969, 31.754], [0.006, 5.998, 33.202], [3.974, 0.03, 17.554], [5.958, 0.004, 18.984], [5.962, 1.993, 20.399], [3.976, 1.989, 21.821], [3.976, -0.0, 23.238], [5.963, -0.001, 24.657], [5.963, 1.989, 26.076], [3.977, 1.991, 27.5], [3.976, -0.002, 28.914], [5.966, -0.002, 30.329], [5.971, 1.974, 31.761], [3.971, 1.98, 33.161], [3.967, 3.948, 17.527], [5.955, 3.972, 18.963], [5.955, 5.959, 20.39], [3.976, 5.962, 21.821], [3.976, 3.976, 23.24], [5.964, 3.976, 24.656], [5.963, 5.962, 26.076], [3.977, 5.96, 27.5], [3.979, 3.976, 28.932], [5.973, 3.977, 30.355], [5.974, 5.977, 31.766], [3.971, 5.971, 33.163]]}, "run_times": ["r²SCAN+rVV10 relaxation of a strained layer in VASP, 2 runs (4 to 32 atoms): 59 to 2,715 s each on 16 vCPUs (AMD EPYC, Intel Xeon).", "r²SCAN and HSE06 levels of a strained layer in VASP, 2 runs (4 to 32 atoms): 284 to 3,494 s each on 16 vCPUs (AMD EPYC).", "r²SCAN levels of a strained layer, without and with spin–orbit coupling, in VASP, 2 runs (4 to 32 atoms): 88 to 1,054 s each on 16 vCPUs (AMD EPYC, Intel Xeon).", "r²SCAN relaxation of the superlattice in VASP (96 atoms): 3,601 s on 60 vCPUs (AMD EPYC)."]}